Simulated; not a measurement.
{"formula": "La2PdPt4As3", "space_group": "P-4m2", "property": "optical response and colour of a metal", "method": {"name": "r²SCAN", "program": "dft", "known_error": "In our tests on 21 metals, its reflectance near 633 nm missed the measured one by 4 percentage points in the median, but by 19 to 28 in copper, TiN and AuAl₂, and in an earlier test by 38 in VN."}, "notes": ["The spectrum is that of independent particles, without local fields or spin–orbit coupling. The free electrons' damping isn't calculated, but taken as 0.1 eV. The transitions between bands are smeared by 0.1 eV, and their lifetimes, which would smooth peaks and dips, are left out.", "A reflectance is a flat surface's at normal incidence, and the colour is that of its mirror reflection in daylight. They and ε are means over polarisations. The film is free-standing and has that mean ε, and the sunlight is AM1.5G. The sphere is far smaller than the wavelength, and a value for a range is a mean over photon energy.", "r²SCAN misplaces the f levels of La, so the transitions from or to them are unreliable.", "The lowest plasmon is taken as the first energy at which ε₁ rises through zero with an ε₂ under 2, or under 5 if that zero is sharp. The strongest peak of energy loss can lie far higher. Over 8 eV ε₁ often grazes zero, so the plasmon can be many eV wide, and another zero could have counted. Its energy hasn't been tested against measurement."], "values": {"unscreened_plasma_energy_of_free_electrons_eV": 3.48, "least_unscreened_plasma_energy_over_polarisations_eV": 1.93, "polarisation_of_plasmon_and_onset": "across c", "lowest_plasmon_eV": 13.18, "interband_onset_eV": null, "reflectance_percent": {"450 nm": 43, "550 nm": 47, "633 nm": 47, "650 nm": 48}, "permittivity_at_633_nm": {"ε1": 4.9, "ε2": 17}, "interband_ε2": {"0.5 eV": 45, "0.75 eV": 27, "1 eV": 19, "1.25 eV": 15, "1.5 eV": 19, "2 eV": 17, "3 eV": 12, "5 eV": 8.1}, "colour_CIELAB": {"L*": 74, "a*": 0, "b*": 4, "C*": 4}, "sunlight_absorbed_by_an_opaque_piece_percent": 50, "daylight_through_a_10_nm_film_percent": 28, "width_of_hyperbolic_range_eV": 0.0, "absorption_of_a_small_sphere_in_water_um2_per_um3": {"400 to 700 nm": 15, "700 to 1350 nm": 6.4}, "mean_interband_ε2_from_800_to_2500_nm": 23}, "structure": {"cell": {"a": 4.406, "c": 10.155}, "sites": [["La", "2g", 0, 0.5, 0.2478], ["Pd", "1a", 0, 0, 0], ["Pt", "1c", 0.5, 0.5, 0.5], ["Pt", "1d", 0, 0, 0.5], ["Pt", "2g", 0, 0.5, 0.8641], ["As", "1b", 0.5, 0.5, 0], ["As", "2g", 0, 0.5, 0.6271]], "relaxed_in": "r²SCAN", "starting_structure": "a calculated one from the Alexandria database"}, "ground_state": {"method": "r²SCAN", "program": "dft", "energy_above_hull_meV_per_atom": 115, "magnetic_order": "none"}, "notes_on_the_results": {"notes": ["The free electrons' plasma energy is 3.48 eV (4.0 across c and 1.9 along c). The plasmon is given for light polarised across c, where the crystal conducts best. That polarisation's ε₁ first rises through zero at 1.10 eV, but with an ε₂ of 15 that is too damped to count as a plasmon. The lowest zero that is sharp, or has little loss, is the plasmon at 13.18 eV.", "For light polarised across c, the ε₂ of the transitions between bands is already over 1 at 0.3 eV, the lowest energy that is looked at, so no onset is given. A clear window, in which it stays under 1 just above the plasmon, is looked for only where the plasmon lies under 5 eV.", "The absorption of a small sphere of it in water has no strong, clear peak between 0.5 and 5 eV, but rises to 47 μm² per μm³ by 5 eV. The sphere's plasmon needs ε₁ near −3.5 and a small ε₂.", "From 3.64 eV to 4.14 eV, ε₁ is negative for one polarisation and positive for another, and that is the widest of several such stretches. But to count as hyperbolic it has to be larger in size than ε₂ in both, and no such range is 0.05 eV wide. Within that stretch it comes nearest at 3.72 eV, where ε is 1.1 + 11i across c and −0.39 + 12i along c."]}, "run_times": {"this_property": ["r²SCAN single point with independent-particle optics (10 atoms, 294 k-points, 147-point k-mesh for the optics, 187 bands, k·p interpolation between the k-points): 2.0 min on 4 vCPUs (Intel Xeon)."]}}